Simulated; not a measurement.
{"formula": "Ca2GeSe4", "space_group": "P2_1", "property": "electric field gradients and quadrupole couplings", "method": {"name": "r²SCAN+rVV10", "program": "dft", "known_error": "In our tests on 74 crystals, 83 quadrupole couplings of various elements lay typically 10% from the measured ones, and within 25% four times in five, though small ones can be far off."}, "notes": ["The gradients are for atoms at rest. Vzz is the tensor's principal value of largest size. A coupling is the size of eQVzz/h, for the isotope's tabulated quadrupole moment Q (Stone, IAEA, INDC(NDS)-0833, 2021). A site's number counts its element's sites in the structure's order.", "The remaining notes are on the crystal's structure and ground state.", "The gap in r²SCAN+rVV10 is typically 20 to 30% too narrow, by our tests."], "caution": "The crystal's structure or ground state is in some doubt; see the notes after the results.", "values": {"sites": {"Ca1": {"Vzz_1e21_V_per_m2": -0.96, "asymmetry": 0.35, "Vzz_axis": "at 32° to its shortest bond (to Se)", "isotope": "43Ca", "quadrupole_coupling_size_MHz": 0.95, "highest_NQR_line_MHz": 0.201}, "Ca2": {"Vzz_1e21_V_per_m2": 0.55, "asymmetry": 0.65, "Vzz_axis": "at 48° to its shortest bond (to Se)", "isotope": "43Ca", "quadrupole_coupling_size_MHz": 0.543, "highest_NQR_line_MHz": 0.111}, "Ge": {"Vzz_1e21_V_per_m2": -1.74, "asymmetry": 0.12, "isotope": "73Ge", "quadrupole_coupling_size_MHz": 8.23, "highest_NQR_line_MHz": 1.37}, "Se1": {"Vzz_1e21_V_per_m2": 29.1, "asymmetry": 0.1}, "Se2": {"Vzz_1e21_V_per_m2": 33.3, "asymmetry": 0.04}, "Se3": {"Vzz_1e21_V_per_m2": 34.8, "asymmetry": 0.2}, "Se4": {"Vzz_1e21_V_per_m2": 33.6, "asymmetry": 0.26}}}, "structure": {"cell": {"a": 6.794, "b": 7.039, "c": 7.92, "beta": 107.35}, "sites": [["Ca", "2a", 0.2267, 0, 0.0559], ["Ca", "2a", 0.2432, 0.0226, 0.5604], ["Ge", "2a", 0.2372, 0.4642, 0.8097], ["Se", "2a", 0.0229, 0.7289, 0.2616], ["Se", "2a", 0.0268, 0.7361, 0.7545], ["Se", "2a", 0.4335, 0.3992, 0.1012], ["Se", "2a", 0.4346, 0.4162, 0.6151]], "relaxed_in": "r²SCAN+rVV10", "starting_structure": "a calculated one from the Open Quantum Materials Database"}, "ground_state": {"method": "r²SCAN+rVV10", "program": "dft", "energy_above_hull_meV_per_atom": 58, "magnetic_order": "none"}, "notes_on_the_results": {"notes": ["The remaining notes are on the crystal's structure and ground state.", "Another structure of this formula, one built by analogy with a form of Ca₂SiSe₄, in space group Pnma, lies 38 meV per atom below the crystal."]}, "run_times": {"this_property": ["r²SCAN+rVV10 single point with electric field gradients (14 atoms, 120 k-points): 26 s on 16 vCPUs (Intel Xeon)."]}}